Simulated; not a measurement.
{"formula": "FeZn8", "space_group": "I4/mmm", "property": "orbital make-up of the electronic states", "method": {"name": "r²SCAN, with Löwdin's projections of the states", "program": "our DFT code", "known_error": "In our tests on 61 crystals, our DFT code and VASP agreed within 0.05 eV on a centre and 1 point on a share nine times in ten, but another choice of orbitals often changes a share by 10 to 60% of itself, and typically moves a centre by 0.1 eV, or by 0.3 for an early metal's d and 0.7 for a metal's p."}, "notes": ["Our DFT code projects the states on free atoms' orbitals, made orthogonal by Löwdin's method, and our own script averages over energy, so counts and shares are approximate.", "A shell's centre is the mean energy of the middle 80% of its filled states, over all its element's atoms, and its marks are the means around their 10% and 90% points. Its count includes its share of the bonds, so a formally empty shell has one too.", "In our tests against measurement (in arXiv:1505.05245 and arXiv:2007.11150), r²SCAN put the d states of Zn and Cd 1.6 to 3.2 eV too high.", "Energies are from the Fermi level, and states are counted down to −12 eV, or −17 for Zn 3d. A shell may have gaps between its marks, so its centre is a mean and needn't be a level. Weight in a distant band can pull a mark far out, and the centre too.", "Densities of states are of both spins, and are converged to about 5%, except beside narrow peaks and in dips. Those at the Fermi level are averaged over about 0.1 eV, so beside a steep edge they take in its tail.", "The remaining notes are on the crystal's structure and ground state.", "r²SCAN puts the magnetic metals Cr, Fe and Co too low in energy beside many of their compounds, so one that has been made can seem unstable, most of all where that element is among its competing phases.", "r²SCAN can give a metal moments that are too large, or that the real one lacks, and can choose the wrong order."], "caution": "Some of these results are doubtful; see the notes after them.", "values": {"filled_shells": {"Fe 3d": {"electrons_per_atom": 7.0, "centre_eV": -2.56, "lower_mark_eV": -4.2, "upper_mark_eV": -0.7}, "Zn 3d": {"electrons_per_atom": 10.0, "centre_eV": -8.02, "lower_mark_eV": -8.7, "upper_mark_eV": -7.4}}, "states_at_the_fermi_level_per_eV_per_atom": 0.25, "mean_states_per_eV_per_atom_in_ranges_from_the_fermi_level": {"−1.5 to 0 eV": 0.36, "−0.3 to 0 eV": 0.28, "0 to 0.3 eV": 0.24, "0 to 1.5 eV": 0.37}, "shares_at_the_fermi_level_percent": {"Fe 3d": 28, "Zn 3d": 2, "the rest": 69}, "states_at_the_fermi_level_per_eV_per_atom_of_its_element": {"Fe 3d": 0.63, "Zn 3d": 0.006}}, "structure": {"cell": {"a": 8.053, "c": 3.785}, "sites": [["Fe", "2a", 0, 0, 0], ["Zn", "8h", 0.3351, 0.3351, 0], ["Zn", "8i", 0.3321, 0, 0]], "relaxed_in": "r²SCAN", "starting_structure": "a calculated one from the Alexandria database"}, "ground_state": {"method": "r²SCAN", "program": "our DFT code", "energy_above_hull_meV_per_atom": 39, "magnetic_order": "antiferromagnetic"}, "notes_on_the_results": {"notes": ["Within 1.5 eV of the Fermi level the density of states, per eV and atom and averaged over about 0.1 eV, is highest (0.50) at +1.10 eV. Within 1.5 eV of the Fermi level it is lowest (0.23) at +0.10 eV.", "The rest of the states lies in shells that aren't named, such as most elements' outer s, or in no orbital, as between the atoms. At the Fermi level it is so large that the named shells are a poor description. Most metals' empty p shells aren't projected on, so their neighbours' counts and shares take in part of that weight.", "The remaining notes are on the crystal's structure and ground state.", "The crystal's relaxation began in space group C2/m with 9 atoms in the primitive cell, and ended within 0.03 Å of the higher symmetry of space group I4/mmm.", "In its magnetic order, a distortion strains the crystal by up to 0.3%, which is averaged out in the structure that is given."]}, "run_times": {"this_property": ["Our DFT code, r²SCAN single point with density of states (18 atoms, 180 k-points, 1,296-point k-mesh for the density of states, spin-polarised): 2.1 min on 16 vCPUs (Intel Xeon)."]}}